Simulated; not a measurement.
{"material": "Yb₃Si₅ on ZnO(000-1)", "family": "contacts to zinc oxide and gallium oxide", "design": {"semiconductor": "ZnO", "face": "(000-1)", "contact": "Yb3Si5"}, "name": "Yb₃Si₅ on ZnO(000-1)", "semiconductor": "ZnO", "semiconductor_face": "(000-1)", "contact": "Yb3Si5", "contact_structure": "AlB₂ type with ordered vacancies", "contact_space_group": "P-62m", "spin": "none, so any magnetic order is left out", "terminating_element": null, "segregated_element": null, "method": "Periodic cells of alternating semiconductor and contact, each with two interfaces and its own orientation of the contact, which takes the strain. The learned potential PET-MAD chose each cell's endings and arrangement. Our DFT code then relaxed all but the semiconductor's middle in r²SCAN (PAW, 480 eV). A barrier joins r²SCAN's Fermi level to the bulk's HSE06 band edges through the electrostatic potential in that middle, with spin–orbit coupling in the valence edge. It is the named face's, and the interface energy is the mean of that face's and the opposite one's. The interface energy is against the bulk semiconductor and the strained contact, whose strain energy is the learned potential's, at the chemical potentials given, which are in the middle of any range that is left free, and against the pure element for any added atoms. That with no reservoir has each cell at the potentials that favour it least, of those that the two crystals allow. A relaxation has settled once its forces are under 0.12 eV/Å and the next step promises under 0.03 eV, or once they are under 0.35 eV/Å and two steps have gained under 0.03 eV.", "check_against_measurements": {"summary": "This method failed its comparison with measurements on such contacts. Against published electron barriers of 28 contacts on ZnO and β-Ga₂O₃, it was 0.57 eV off (root mean square), and 0.28 eV too low on average. The difference between two contacts was 0.75 eV off, which is worse than the 0.25 eV of predicting none, as it makes barriers vary with the metal far more than measured ones do. Compounds and interface energies are unchecked. That comparison came before the search was made to favour stoichiometric faces, and a rerun of most of its cases was still worse than predicting none. The calculated gaps of ZnO and β-Ga₂O₃ are only 2.50 and 4.19 eV, against a measured 3.35 (as quoted in Allen's thesis, University of Canterbury, 2008) and 4.88 (as quoted by Mock et al., Physical Review B 96, 245205, 2017), so hole barriers are probably too low. So these values are this method's, and aren't known to be a real contact's.", "properties": {}}, "notes": ["on this polar face the barrier is rough, as the potential's slope in the semiconductor's middle is followed in a straight line to the face", "every interface is clean and at 0 K; the search lets the outer 3 to 4 Å of each crystal mix, which for a reactive metal can take up most or all of the contact, as that may be only 11 Å thick", "the search is short and can miss the lowest arrangement, and the barriers have no image lowering or band bending", "the k-mesh is shifted to leave out the zone's centre, so states at a band's very edge aren't sampled; a negative barrier means that the Fermi level lies in the band, and its size is rough", "VASP supplied the band edges' small steps from the k-mesh to the true extrema, and the spin–orbit shift", "in choosing the cells, any more or less O than a stoichiometric face has was priced at whichever end of the semiconductor's range of chemical potentials favours it least", "the search could add or remove outer atoms, so the element that meets the contact needn't be the one that usually ends this face"], "caution": "Some of these results are doubtful; see the notes after them.", "electron_barrier_eV": -0.05, "hole_barrier_eV": 2.55, "hse06_band_gap_eV": 2.5, "interface_energy_J_per_m2": -2.96, "interface_energy_with_no_reservoir_J_per_m2": -0.85, "values_are": "means over the cells", "cells_without_a_result": 0, "barrier_standard_error_eV": 0.27, "barrier_standard_error_is": "from the 0.27 eV by which such a contact's cells usually scatter", "chemical_potentials_against_the_elements_eV": {"Zn": -1.64, "O": -1.64, "Yb": -0.79, "Si": -0.47}, "cells": [{"contact_face": "(0001)", "contact_strains_percent": [-2.7, -2.7], "area_angstrom2": 36.3, "formula": "O36Si17Yb14Zn32", "electron_barrier_eV": -0.05, "hole_barrier_eV": 2.55, "interface_energy_J_per_m2": -2.96, "rough_electron_barrier_at_the_opposite_face_eV": -0.32, "depth_of_the_deepest_atom_whose_bonding_differs_from_the_bulks_angstrom": 5.2, "k_mesh": [6, 6, 1], "largest_force_eV_per_angstrom": 0.071, "relaxation_settled": true, "thickest_mixed_layer_angstrom": 3.5, "contact_atoms": 31, "contact_atoms_over_3.6_angstrom_from_the_semiconductors": 14, "structure_from_the_learned_potential": {"lattice_angstrom": [[6.478, 0.0, 0.0], [3.239, 5.61, 0.0], [2.64, -1.283, 41.091]], "species": ["Si", "Si", "Si", "Si", "Si", "O", "Yb", "Yb", "Yb", "O", "O", "O", "Si", "O", "Yb", "O", "O", "O", "Zn", "Zn", "Zn", "Zn", "Zn", "Zn", "Zn", "Zn", "O", "O", "O", "O", "Zn", "Zn", "Zn", "Zn", "O", "O", "O", "O", "Zn", "Zn", "Zn", "Zn", "O", "O", "O", "O", "Zn", "Zn", "Zn", "Zn", "O", "O", "O", "O", "Zn", "Zn", "Zn", "Zn", "O", "O", "O", "O", "Zn", "Zn", "Zn", "Zn", "O", "O", "O", "O", "Zn", "Zn", "Zn", "Yb", "O", "Si", "Zn", "O", "O", "O", "Yb", "Yb", "Yb", "Si", "Si", "Si", "Si", "Si", "Yb", "Yb", "Yb", "Si", "Si", "Si", "Si", "Si", "Yb", "Yb", "Yb"], "cartesian_positions_angstrom": [[7.826, 4.154, -15.588], [4.511, 2.205, -15.508], [5.489, 4.381, -15.518], [2.082, 1.936, -15.239], [6.0, 0.42, -15.144], [1.962, 1.838, -13.556], [3.596, 3.81, -13.163], [3.53, 0.138, -13.068], [6.536, 2.158, -12.131], [5.555, 4.246, -11.898], [4.106, 1.765, -11.533], [2.533, 3.898, -11.127], [2.937, 2.407, -10.565], [1.603, 1.477, -10.394], [4.694, 4.827, -9.849], [3.665, 2.718, -9.116], [9.636, 5.637, -7.753], [6.34, 5.683, -7.684], [4.748, 1.381, -7.866], [2.576, 3.727, -7.752], [1.525, 1.31, -7.656], [6.418, 3.447, -7.544], [-0.032, 0.014, -5.538], [1.651, 2.838, -5.512], [3.24, 0.001, -5.565], [4.838, 2.79, -5.709], [4.841, 0.929, -4.925], [6.479, 3.745, -4.93], [1.606, 0.942, -4.962], [3.28, 3.761, -4.924], [4.858, 0.935, -2.929], [6.478, 3.74, -2.929], [1.619, 0.935, -2.929], [3.239, 3.74, -2.929], [0.0, 0.0, -2.296], [1.619, 2.805, -2.296], [3.239, 0.0, -2.296], [4.858, 2.805, -2.296], [0.0, 0.0, -0.316], [1.619, 2.805, -0.316], [3.239, 0.0, -0.316], [4.858, 2.805, -0.316], [4.858, 0.935, 0.316], [6.478, 3.74, 0.316], [1.619, 0.935, 0.316], [3.239, 3.74, 0.316], [4.858, 0.935, 2.296], [6.478, 3.74, 2.296], [1.619, 0.935, 2.296], [3.239, 3.74, 2.296], [0.0, 0.0, 2.929], [1.619, 2.805, 2.929], [3.239, 0.0, 2.929], [4.858, 2.805, 2.929], [0.005, -0.006, 4.903], [1.609, 2.786, 4.89], [3.235, -0.009, 4.901], [4.86, 2.817, 4.896], [4.857, 0.942, 5.515], [6.484, 3.734, 5.56], [1.623, 0.928, 5.56], [3.224, 3.728, 5.532], [4.866, 0.973, 7.462], [3.151, 3.685, 7.483], [6.531, 3.707, 7.523], [1.629, 0.938, 7.532], [3.233, 5.598, 8.064], [4.845, 2.84, 8.115], [6.505, 5.612, 8.135], [1.603, 2.753, 8.296], [9.303, 5.214, 9.92], [4.649, 3.067, 10.02], [6.858, 5.425, 10.033], [1.616, 2.649, 10.794], [0.732, 0.598, 11.277], [5.022, 4.939, 11.45], [4.875, 1.24, 11.513], [5.099, 4.67, 13.081], [1.796, 2.873, 13.151], [4.994, 1.015, 13.365], [2.84, 4.718, 14.115], [6.177, 2.835, 14.202], [2.845, 1.055, 14.206], [0.846, 0.721, 16.523], [6.893, 4.736, 16.538], [4.123, 3.182, 16.549], [1.807, 2.864, 16.659], [5.015, 1.021, 16.676], [2.849, 0.979, 18.849], [6.152, 2.84, 18.856], [2.804, 4.769, 18.851], [2.109, 2.857, 21.118], [7.165, 4.722, 21.134], [4.846, 1.264, 21.146], [0.7, 0.983, 21.107], [4.837, 4.43, 21.103], [2.812, 0.969, 23.416], [6.13, 2.859, 23.362], [2.842, 4.762, 23.384]]}, "structure_relaxed_in_r2scan": {"lattice_angstrom": [[6.478, 0.0, 0.0], [3.239, 5.61, 0.0], [2.658, -1.382, 39.994]], "species": ["Si", "Si", "Si", "Si", "Si", "O", "Yb", "Yb", "Yb", "O", "O", "O", "Si", "O", "Yb", "O", "O", "O", "Zn", "Zn", "Zn", "Zn", "Zn", "Zn", "Zn", "Zn", "O", "O", "O", "O", "Zn", "Zn", "Zn", "Zn", "O", "O", "O", "O", "Zn", "Zn", "Zn", "Zn", "O", "O", "O", "O", "Zn", "Zn", "Zn", "Zn", "O", "O", "O", "O", "Zn", "Zn", "Zn", "Zn", "O", "O", "O", "O", "Zn", "Zn", "Zn", "Zn", "O", "O", "O", "O", "Zn", "Zn", "Zn", "Yb", "O", "Si", "Zn", "O", "O", "O", "Yb", "Yb", "Yb", "Si", "Si", "Si", "Si", "Si", "Yb", "Yb", "Yb", "Si", "Si", "Si", "Si", "Si", "Yb", "Yb", "Yb"], "cartesian_positions_angstrom": [[7.791, 4.308, -15.388], [4.512, 2.316, -15.348], [5.469, 4.487, -15.31], [2.083, 2.099, -15.132], [5.924, 0.538, -14.816], [1.956, 1.966, -13.438], [3.578, 3.867, -13.106], [3.37, 0.262, -12.967], [6.514, 2.279, -12.054], [5.542, 4.29, -11.89], [4.188, 1.784, -11.531], [2.647, 3.91, -11.111], [2.985, 2.392, -10.573], [1.672, 1.416, -10.571], [4.613, 4.852, -9.916], [3.622, 2.713, -9.1], [9.626, 5.588, -7.768], [6.303, 5.785, -7.57], [4.688, 1.418, -7.786], [2.299, 3.772, -7.965], [1.454, 1.304, -7.516], [6.356, 3.498, -7.906], [-0.038, -0.054, -5.573], [1.663, 2.825, -5.546], [3.224, -0.002, -5.547], [4.953, 2.763, -5.686], [4.857, 0.887, -4.903], [6.511, 3.746, -4.905], [1.573, 0.908, -4.922], [3.321, 3.703, -4.934], [4.858, 0.935, -2.929], [6.478, 3.74, -2.929], [1.619, 0.935, -2.929], [3.239, 3.74, -2.929], [0.0, 0.0, -2.296], [1.619, 2.805, -2.296], [3.239, 0.0, -2.296], [4.858, 2.805, -2.296], [0.0, 0.0, -0.316], [1.619, 2.805, -0.316], [3.239, 0.0, -0.316], [4.858, 2.805, -0.316], [4.858, 0.935, 0.316], [6.478, 3.74, 0.316], [1.619, 0.935, 0.316], [3.239, 3.74, 0.316], [4.858, 0.935, 2.296], [6.478, 3.74, 2.296], [1.619, 0.935, 2.296], [3.239, 3.74, 2.296], [0.0, 0.0, 2.929], [1.619, 2.805, 2.929], [3.239, 0.0, 2.929], [4.858, 2.805, 2.929], [0.008, -0.011, 4.924], [1.624, 2.771, 4.901], [3.25, -0.02, 4.919], [4.879, 2.807, 4.914], [4.863, 0.936, 5.543], [6.506, 3.72, 5.585], [1.634, 0.914, 5.571], [3.236, 3.715, 5.542], [4.86, 0.962, 7.525], [3.183, 3.669, 7.508], [6.575, 3.683, 7.577], [1.64, 0.893, 7.57], [3.229, 5.58, 8.076], [4.878, 2.838, 8.148], [6.513, 5.576, 8.179], [1.65, 2.708, 8.348], [9.281, 5.092, 9.937], [4.649, 3.196, 10.06], [6.861, 5.399, 10.136], [1.8, 2.524, 10.792], [0.587, 0.752, 11.305], [4.953, 5.126, 11.466], [4.932, 1.288, 11.48], [5.019, 4.771, 13.095], [1.805, 2.906, 13.069], [4.993, 1.057, 13.372], [2.767, 4.754, 14.019], [6.184, 2.873, 14.035], [2.87, 1.142, 14.096], [0.819, 0.801, 16.281], [6.914, 4.78, 16.291], [4.106, 3.207, 16.33], [1.798, 2.914, 16.45], [5.0, 1.082, 16.49], [2.822, 0.99, 18.461], [6.185, 2.854, 18.465], [2.75, 4.823, 18.481], [2.043, 2.88, 20.572], [7.138, 4.753, 20.59], [4.825, 1.301, 20.609], [0.676, 0.979, 20.568], [4.817, 4.435, 20.54], [2.783, 0.958, 22.707], [6.141, 2.866, 22.664], [2.813, 4.798, 22.659]]}}], "notes_on_the_results": {"notes": ["in cell 1 the two interfaces together hold much more O than the semiconductor's formula gives, as the search could add and remove atoms; a real contact with less O to draw on could have another barrier", "at electron barriers under 0.37 eV the Fermi level is inside r²SCAN's own conduction band, whose electrons may hold the barrier up", "in its cell the two crystals have mixed, so the interface isn't abrupt: the barrier there is that of the mixed layer found, and not of the contact's own crystal and face, and the interface energy includes the heat of that reaction, as far as this thin cell and short search let it go", "the search could add or remove atoms at the chemical potentials given, as if from a reservoir, and the interface energy includes what that gained; had the two crystals been their only source, with pure elements left over, the same cells would give −0.85 J/m², or less if those elements reacted in turn", "the learned potential has this contact's own cell up to 6% from r²SCAN's, so its choice of cells, and the strain energy that the interface energy rests on, are less sure"]}, "run_times": ["structure search with the learned potential PET-MAD (99 atoms): 580 s on 16 vCPUs (Intel Xeon).", "r²SCAN relaxation in our DFT code (99 atoms): 1,415 s on 16 vCPUs (AMD EPYC).", "r²SCAN single point in our DFT code (99 atoms): 1,133 s on 16 vCPUs (AMD EPYC)."]}